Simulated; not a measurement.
{"formula": "Ca2AlTaO6", "space_group": "P2_1/c", "property": "relaxed structure and ground state", "method": {"name": "PBE0", "program": "dft", "in_general": "The crystal is relaxed with density functional theory in a plane-wave PAW code, using PBE0, a hybrid functional with a quarter of exact exchange, with spin. DFT starts from a learned potential's guess (PET-MAD or PET-OMat) where that lies near the starting structure, and from the starting structure too where the guess goes far. A few collinear magnetic orders are tried wherever a moment survives, and the relaxation keeps the starting symmetry unless such an order lowers it. All this is at 0 K, for perfectly ordered crystals, without zero-point energy, spin–orbit coupling, a Hubbard U or long-range dispersion forces. Here r²SCAN relaxes each crystal first and searches its magnetic orders. PBE0 then relaxes it again on a coarser k-mesh, and its energy is corrected to the usual mesh by the change that r²SCAN shows between the two. In HSE06, where we tested it, that leaves an error of about 2 meV per atom in an insulator, and up to 20 in a metal. Where both functionals give a crystal no moments and a gap of over 0.15 eV, and r²SCAN shows that the coarser mesh displaces its structure, that is corrected in the same way."}, "structure": {"cell": {"a": 5.36, "b": 5.423, "c": 9.297, "beta": 125.08}, "sites": [["Ca", "4e", 0.2417, 0.0353, 0.749], ["Al", "2a", 0, 0, 0], ["Ta", "2d", 0.5, 0, 0.5], ["O", "4e", 0.1716, 0.2172, 0.4631], ["O", "4e", 0.2455, 0.7097, 0.4625], ["O", "4e", 0.3168, 0.0164, 0.2456]], "relaxed_in": "PBE0", "starting_structure": "a calculated one from the Open Quantum Materials Database", "before_relaxation": {"space_group": "P2_1/c", "cell": {"a": 5.363, "b": 5.422, "c": 9.299, "beta": 125.05}, "sites": [["Ca", "4e", 0.2402, 0.0368, 0.7486], ["Al", "2a", 0, 0, 0], ["Ta", "2d", 0.5, 0, 0.5], ["O", "4e", 0.1678, 0.2178, 0.4607], ["O", "4e", 0.2423, 0.7085, 0.4599], ["O", "4e", 0.3206, 0.0173, 0.2447]]}}, "values": {"volume_Å3_per_atom": 11.06, "density_g_per_cm3": 5.77, "formation_energy_eV_per_atom": -3.197, "band_gap_eV": 6.69, "least_direct_gap_eV": 6.77, "magnetic_order": "none"}, "notes_on_the_results": {"notes": ["Relaxed Ca₂AlTaO₆: space group P2_1/c, 20 atoms in the primitive cell, 11.06 Å³ per atom, 5.77 g/cm³", "Neighbours: Ca has 10 O (8 at 2.35 to 2.68 and 2 at 3.02 to 3.04 Å) [2 more O at 3.21 to 3.22 Å]. Al has 6 O (2 at 1.91 and 4 at 1.92 Å) [AlO₆ octahedron]. Ta has 6 O (2 at 1.97 and 4 at 1.98 Å) [TaO₆ octahedron]. O1 has 1 Al at 1.92 Å, 1 Ta at 1.98 Å (Al–O–Ta 156°) and 3 Ca (1 at 2.38, 1 at 2.60 and 1 at 2.65 Å). O2 has 1 Al at 1.92 Å, 1 Ta at 1.98 Å (Al–O–Ta 156°) and 3 Ca (1 at 2.38, 1 at 2.59 and 1 at 2.68 Å). O3 has 1 Al at 1.91 Å, 1 Ta at 1.97 Å (Al–O–Ta 157°) and 4 Ca (2 at 2.35 to 2.47 and 2 at 3.02 to 3.04 Å). The shortest Ca–Al distance is 3.15 Å, Ca–Ta 3.16 Å, Ca–Ca 3.76 Å and Al–Ta 3.80 Å.", "Formation energy: −3.197 eV per atom, from fcc Ca (space group Fm-3m), fcc Al (space group Fm-3m), bcc Ta (space group Im-3m) and O₂ molecules.", "Magnetism: no moments.", "r²SCAN had relaxed the crystal to 11.06 Å³ per atom.", "Band gap (PBE0): 6.69 eV, indirect, from a point near k = (0.4, 0.39, −0.4) to Γ. The least direct gap is 6.77 eV, at Γ. On this structure r²SCAN's gap is 4.80 eV, and its least direct gap is 4.89 eV. Here k is in the reciprocal axes of the conventional cell."]}, "run_times": {"this_calculation": ["r²SCAN single point, 3 runs (20 atoms): from 9 s (18 k-points) to 43 s (200 k-points) on 4 vCPUs (Intel Xeon), summing to 74 s.", "r²SCAN single point (20 atoms, 200 k-points): 7 s on 16 vCPUs (AMD EPYC).", "r²SCAN relaxation (20 atoms, 36 k-points, 4 steps): 10 s on 4 vCPUs (Intel Xeon 6975P-C).", "PBE0 relaxation (20 atoms, 18 k-points, 4 steps): 61 s on 16 vCPUs (Intel Xeon).", "r²SCAN single point with band energies, 2 runs (20 atoms, 36 k-points): 5 s (bands at 40 k-points) and 6 s (bands at 97 k-points) on 16 vCPUs (AMD EPYC).", "PBE0 single point with band energies (20 atoms, 24 k-points, bands at 3 k-points): 17 s on 16 vCPUs (AMD EPYC).", "Together these used 31 vCPU-minutes."]}}